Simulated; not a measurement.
{"formula": "MgBe2S3", "space_group": "Cc", "property": "point defect", "of": {"defect": "S vacancy", "site": ["S", "4a", 0.3583, 0.2302, 0.627]}, "method": {"name": "r²SCAN supercell at one k-point, searched from several starting structures in PBEsol, corrected for its size, and set against HSE06's band edges", "program": "VASP 6.6.1, with our DFT code for the band edges and the permittivity, and pydefect 0.10.1 for the correction", "known_error": "Seven anion vacancies' levels were 0.6 eV from measured ones on average; formation energies were 0.5 eV off for Schottky and Frenkel pairs, nearly all in halides, and a like calculation of neutral oxygen vacancies was 0.8 eV off."}, "notes": ["The remaining notes are on the crystal's structure and ground state.", "The gap in r²SCAN is typically 20 to 30% too narrow, by our tests."], "caution": "Some of these results are doubtful; see the notes after them.", "values": {"host_band_gap_eV": 4.12, "stable_charges": [2, 1, 0], "further_charges_may_be_stable": true, "transition_levels": [{"charges": "+2/+1", "above_valence_band_eV": 2.2, "below_conduction_band_eV": 1.92}, {"charges": "+1/0", "above_valence_band_eV": 2.57, "below_conduction_band_eV": 1.55}], "formation_energy_with_fermi_level_at_valence_band_top_eV": {"+2": -2.21, "+1": -0.02, "0": 2.55, "-1": 6.74, "-2": 11.05}, "formation_energy_with_fermi_level_in_mid_gap_eV": 1.9, "growth_for_these_energies": {"favours_the_defect": "most", "chemical_potentials_from_elements_at_0_K_eV": {"S": -2.44}, "in_equilibrium_with": ["the phases into which the crystal would decompose, in its place", "elemental Be", "solid BeS from the Materials Project"]}, "opposite_growth": {"chemical_potentials_from_elements_at_0_K_eV": {"S": 0.0}, "in_equilibrium_with": ["the phases into which the crystal would decompose, in its place", "elemental S"], "adds_to_formation_energy_eV": 2.44}, "unpaired_electrons": {"+2": 0, "+1": 1, "0": 0}, "capture_of_a_carrier": {"charge_before": 1, "captures": "hole", "zero_phonon_line_eV": 2.2, "relaxation_energy_eV": 1.02, "mean_phonon_energy_meV": 41, "huang_rhys_factor": 24.7, "classical_barrier_to_nonradiative_capture_eV": 0.34, "emission_peak_if_radiative_eV": 1.18, "emission_width_at_300_K_eV": 0.59}}, "structure": {"cell": {"a": 6.264, "b": 10.977, "c": 6.203, "beta": 108.31}, "sites": [["Mg", "4a", 0, 0.0883, 0], ["Be", "4a", 0.0028, 0.4168, 0.994], ["Be", "4a", 0.4956, 0.243, 0.9931], ["S", "4a", 0.3538, 0.3978, 0.0944], ["S", "4a", 0.3583, 0.2302, 0.627], ["S", "4a", 0.4072, 0.0803, 0.1303]], "relaxed_in": "r²SCAN", "starting_structure": "a calculated one from the Alexandria database"}, "ground_state": {"method": "r²SCAN", "program": "our DFT code", "energy_above_hull_meV_per_atom": 66, "magnetic_order": "none"}, "notes_on_the_results": {"notes": ["Charges from +2 to −4 were calculated, in a supercell of 48 atoms whose images lie 9.5 Å apart. There, at one mean-value k-point, away from Γ, VASP relaxed 22 defect structures with PBEsol, and then, with r²SCAN, the best at each charge that the defect held. A relaxation stops, often at its first step in the second functional, once it is predicted to gain under 4 meV more in the first or 8 meV in the second, and that gain is counted. One that runs out of steps may have up to 50 meV left. The size correction (after Kumagai and Oba) uses a static permittivity of 7.2 to 7.5 by axis. Of three sites it is on the one that is lowest at a charge of +2, by 0.07 and 0.20 eV in PBEsol. Its other charges were started only there, and on another site its levels may differ.", "Aligned by the mean electrostatic potential, HSE06's valence-band top lies 0.44 eV below r²SCAN's, and its conduction-band bottom 0.06 eV above r²SCAN's, whose gap is 3.61 eV with the supercell's settings. Unless it is said below, a deep level stays put while those edges move, so its depth changes by that edge's shift.", "No negative state was found to be stable in the gap (though the crossing (0/−1) lies only 0.07 eV inside the conduction band).", "At a charge of +2, its 3 nearest Be (at first 2.14 to 2.18 Å away) move about 0.6 Å outwards, and its nearest Mg (at first 2.41 Å away) moves about 0.3 Å outwards. At a charge of +1, with one unpaired electron and 47% of the atoms' spin on one Mg and two Be, its 3 nearest Be (at first 2.14 to 2.18 Å away) move about 0.4 Å outwards, and its nearest Mg (at first 2.41 Å away) moves about 0.35 Å inwards. At a charge of 0, its 3 nearest Be (at first 2.14 to 2.18 Å away) move about 0.1 Å outwards, and its nearest Mg (at first 2.41 Å away) moves about 0.65 Å inwards.", "At a charge of −2 it or the atoms near it can rearrange, but the best such structure that was found misses being stable by 0.27 eV where it comes nearest: one Be atom nearby moves 1.0 Å, and then has 2 S at 2.10 to 2.17 Å and 1 Be at 2.17 Å, while one other Be atom moves 0.9 Å.", "These energies put the crystal 66 meV per atom above its competing phases of other formulas, so it is taken as level with them, which narrows the chemical potentials' range or fixes them.", "At a charge of +1 the defect can capture a hole from the valence-band top, which frees 2.20 eV. The atoms then move, by 3.6 amu^½ Å in mass-weighted distance, and give 1.02 eV to phonons, so the emission peaks at 1.18 eV. Of that relaxation, 0.21 eV is the correction for the cell's size, mostly for the ions' polarisation beyond it. The motion and its forces are only those within the cell. By the forces that set off that motion, the phonons' mean energy is 41 meV, and so the Huang–Rhys factor is 25. That makes the band 0.48 eV wide at half its height in the cold, and 0.59 eV at 300 K. The two states' parabolas cross 0.34 eV up, which is the classical barrier to capture without light. Any error in HSE06's gap passes into these energies. Stiff modes rule the phonons' mean energy, so the Huang–Rhys factor is a lower bound. In our tests in GaN, this method's emission peaks were 0.15 to 0.9 eV too low.", "A separate search, for the crystal's doping limits, found this defect lower, with a formation energy at the valence-band top of 6.46 eV at a charge of −1, though perhaps on another site. So a stable charge or a level may be missing or wrong here.", "With the Fermi level at the valence-band top, the formation energy is 16.12 eV at a charge of −3 and 21.86 eV at −4. By these runs those charges are never stable, and in a larger cell the defect may not keep them.", "With the Fermi level less than 1.11 eV above the valence-band top its energy is below zero, so it would form until it had pushed the Fermi level back. No growth is in equilibrium with so unstable a crystal. Its own atoms' chemical potentials are on average 0.07 eV higher than those that are used, and one element's may be many times that, which would shift the formation energies, but not the levels.", "Only the nearest neighbours are listed, so longer bonds may be left out. HSE06 often makes so wide a gap too narrow, by a few tenths of an eV or, in the widest, by over 2 eV, so levels may lie further from one edge or both than is given, and one just inside the true gap may be missed. The edges' error also passes into the formation energies of charged states, and of those with a shallow or localised carrier."]}, "run_times": {"this_property": ["Our DFT code, r²SCAN single point (12 atoms, 60 k-points): 6 s on 4 vCPUs (AMD EPYC).", "Our DFT code, HSE06 single point with band energies (12 atoms, 3×3×3 k-mesh, bands at 2 k-points): 29 s on 16 vCPUs (AMD EPYC).", "Our DFT code, r²SCAN single point with band energies (12 atoms, 108 k-points, bands at 4 k-points): 7 s on 16 vCPUs (Intel Xeon).", "Our DFT code, r²SCAN DFPT Γ-point phonons, permittivity and Born charges with their ground state (12 atoms, 60 k-points, further k-points of its own for the field's response): 31 s on 16 vCPUs (Intel Xeon).", "pydefect, finite-size charge corrections, 27 runs: 1 to 3 s each on 4 vCPUs, summing to 58 s.", "Its runs, timed or not, include those on the perfect crystal, and any on an element, but not those behind its hull of competing phases."]}}